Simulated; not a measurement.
{"formula": "Nb4C3P", "space_group": "P6_3/mmc", "property": "plasma frequency and Fermi velocity", "method": {"name": "r²SCAN", "program": "The DFT code and BoltzTraP2 26.3.1", "known_error": "In our tests on 28 metals, its plasma frequencies missed the measured ones by 13% in the median and were mostly too high, most of all in the magnets Fe and FeSn, at 1.7 and 2.6 times the measured."}, "notes": ["BoltzTraP2 interpolated the bands from 10269 irreducible k-points. The sums over the Fermi surface are at 300 K, without spin–orbit coupling. The plasma frequency is Drude's, unscreened. All electrons are taken to have one mean free path λ, which isn't calculated. Correlations that make electrons heavier are left out."], "caution": "Some of these results are doubtful; see the notes after them.", "structure": {"cell": {"a": 3.221, "c": 22.073}, "sites": [["Nb", "4e", 0, 0, 0.1702], ["Nb", "4f", "1/3", "2/3", 0.0604], ["C", "2a", 0, 0, 0], ["C", "4f", "1/3", "2/3", 0.616], ["P", "2c", "1/3", "2/3", 0.25]], "relaxed_in": "r²SCAN", "starting_structure": "a calculated one from the Open Quantum Materials Database"}, "values": {"plasma_frequency_eV": 3.67, "rms_fermi_velocity_1e5_m_per_s": 5.09, "resistivity_times_mean_free_path_1e-16_ohm_m2": 19.3, "lowest_plasma_frequency_eV": 3.47, "highest_plasma_frequency_eV": 3.77, "resistivity_times_mean_free_path_along_best_axis_1e-16_ohm_m2": 18.2, "resistivity_times_mean_free_path_along_worst_axis_1e-16_ohm_m2": 22.1}, "ground_state": {"method": "r²SCAN", "program": "dft", "energy_above_hull_meV_per_atom": 20, "magnetic_order": "none"}, "notes_on_the_results": {"notes": ["The plasma frequency is 3.77 eV in the ab plane and 3.47 along c, with a root mean square of 3.67. On their own k-mesh, these sums have 0.25 states per eV and atom at the Fermi level.", "The resistivity times λ is 18.2 × 10⁻¹⁶ Ω m² in the ab plane and 22.1 along c, with a harmonic mean of 19.3.", "These figures aren't quite converged: between the two densest k-meshes that were used, the lowest, the middle and the highest plasma frequency differ by 0.24, 0.00 and 0.00 eV, and their root mean square by 2%."]}, "run_times": {"this_property": ["r²SCAN single point with band energies, 24 runs (16 atoms, 288 k-points): from 10 s (bands at 48 k-points) to 62 s (bands at 1,284 k-points) on 16 vCPUs, summing to 13 min.", "BoltzTraP2, band interpolation and Boltzmann transport, 5 runs (16 atoms, 11 bands): from 4 s (48 irreducible k-points) to 19 s (1,450 irreducible k-points) on 4 vCPUs (Intel Xeon), summing to 42 s.", "BoltzTraP2, band interpolation and Boltzmann transport, 2 runs (16 atoms, 11 bands): 2.0 min (4,018 irreducible k-points) and 13 min (10,269 irreducible k-points) on 32 vCPUs (AMD EPYC).", "Together these used 11 vCPU-hours."]}}